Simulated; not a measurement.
{"formula": "CaBiO3", "space_group": "R3", "property": "elastic stiffness", "method": {"name": "r²SCAN, from the stresses under strains of about 1% with the atoms relaxed, at 0 K", "program": "dft", "known_error": "In our tests of r²SCAN on semiconductors and insulators without moments, the bulk modulus was typically 6% from the measured one (167 crystals), and the shear modulus 4%, mostly too high (57)."}, "notes": ["The constants are the independent ones, in Voigt's notation, with x along a and y in the plane of a and b.", "The first three moduli are a polycrystal's, as Hill's means of Reuss's and Voigt's bounds, and they give the sound speeds and the Debye temperature. The hydrostatic bulk modulus is a single crystal's, in the limit of zero pressure. The minimum conductivity is Cahill's estimate of what vibrations alone would carry in the same solid fully disordered, at high temperature, and isn't the crystal's.", "An elastically stable crystal can still have unstable vibrations.", "The values leave out spin–orbit coupling.", "The remaining notes are on the crystal's structure and ground state.", "The gap in r²SCAN is typically 20 to 30% too narrow, by our tests."], "structure": {"cell": {"a": 5.818, "c": 15.287}, "sites": [["Ca", "3a", 0, 0, 0], ["Ca", "3a", 0, 0, 0.494], ["Bi", "3a", 0, 0, 0.2181], ["Bi", "3a", 0, 0, 0.7081], ["O", "9b", 0.0443, 0.7081, 0.7734], ["O", "9b", 0.0612, 0.3761, 0.2813]], "relaxed_in": "r²SCAN", "starting_structure": "a calculated one from the Alexandria database"}, "values": {"bulk_modulus_GPa": 115, "shear_modulus_GPa": 48.1, "young_modulus_GPa": 127, "poisson_ratio": 0.32, "elastically_stable": true, "elastic_constants_GPa": {"C11": 202, "C12": 102, "C13": 82.5, "C33": 132, "C44": 53.1, "C14": 0.6, "C15": 8.0}, "density_g_per_cm3": 6.6, "hydrostatic_bulk_modulus_GPa": 111, "bulk_modulus_bounds_GPa": [111, 119], "shear_modulus_bounds_GPa": [47.0, 49.2], "universal_anisotropy_index": 0.31, "bulk_over_shear_modulus": 2.39, "young_moduli_along_x_y_z_GPa": [131, 131, 86.8], "linear_compressibilities_along_x_y_z_per_TPa": [1.86, 1.86, 5.26], "longitudinal_sound_speed_km_per_s": 5.21, "transverse_sound_speed_km_per_s": 2.7, "mean_sound_speed_km_per_s": 3.02, "debye_temperature_K": 365, "minimum_lattice_thermal_conductivity_W_per_m_K": 0.97}, "ground_state": {"method": "r²SCAN", "program": "dft", "energy_above_hull_meV_per_atom": 20, "magnetic_order": "none"}, "notes_on_the_results": {"notes": ["The remaining notes are on the crystal's structure and ground state.", "The crystal lies 20 meV per atom above another structure of this formula, one from OQMD in space group R3 too but with its atoms arranged differently."]}, "run_times": {"this_property": ["r²SCAN relaxation in a fixed cell for the elastic constants, 4 runs (10 atoms, 5×5×5 k-mesh): from 22 s to 30 s (both of those: 6 steps) on 16 vCPUs (AMD EPYC), summing to 97 s.", "r²SCAN relaxation in a fixed cell for the elastic constants (10 atoms, 5×5×5 k-mesh, 1 step): 12 s on 4 vCPUs (AMD EPYC).", "Together these used 27 vCPU-minutes."]}}